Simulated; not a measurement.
{"material": "amorphous Si₈₆Sr₁₄ oxide", "family": "silicate, aluminate and oxynitride glasses", "design": {"Al": 0, "Mg": 0, "Sr": 14, "La": 0, "Y": 0, "Sc": 0, "Ta": 0, "Ti": 0, "nitrogen": 0}, "nominal_atomic_percent": {"Si": 30.07, "Sr": 4.89, "O": 65.03}, "method": "A learned potential (a NEP fitted to r²SCAN) cooled 16 melts of about 399 atoms from 4060 K at 7 K/ps in LAMMPS. Anions were kept from pairing in the melts, and any percentage of N in the name is of the anions. The densities and neighbours are the potential's, at 300 K, over the 16 that stayed amorphous. The mean coordination counts the anions around a cation, which lie within 2.1 Å of Si and 3.3 Å of Sr. The neighbours are counted in the same way. The rest are means over small cells, which the potential quenched faster. r²SCAN in the DFT code relaxed the atoms without spin, in a cell whose volume the potential had set, and HSE06 was run on the result. A gap lies between a cell's highest filled and lowest empty levels at Γ, so tail and defect states count. The formation energy is from the elements' crystals and O₂ and N₂ molecules, with no correction. The quench is many orders of magnitude faster than any real melt's, and the glass has no hydrogen or pores, so a deposited film may be denser or lighter. This composition may crystallise or unmix when it is really melted.", "check_against_measurements": {"summary": "This method's density was compared with 56 measurements on bulk silicate, aluminate and oxynitride glasses, of which 23 were new after the potential's last refit. It was 4% low on average and 11% low at worst, in the only glass with Ta, and a change between two glasses was off by 3.7% (root mean square). Only one glass had Ti, and every one with nitrogen also had Mg, Sr, Sc, Y or La. The number density is the same quantity over the known mean mass, so it has the same errors. No deposited film was compared, and nor was any gap, formation energy or coordination number.", "properties": {"density": {"bar": "met", "least_change_taken_as_resolved": "8%"}, "number density": {"bar": "met", "least_change_taken_as_resolved": "8%"}}}, "density_g_per_cm3": {"mean": 2.536, "standard_error": 0.012}, "atoms_per_nm3": {"mean": 65.988, "standard_error": 0.308}, "mean_coordination": {"mean": 4.357, "standard_error": 0.008}, "formation_energy_ev_per_atom": {"mean": -2.957, "standard_error": 0.005}, "r2scan_gap_ev": {"mean": 4.432, "standard_error": 0.181}, "hse06_gap_ev": {"mean": 5.485, "standard_error": 0.187}, "each_glass_density_g_per_cm3": [2.483, 2.609, 2.558, 2.624, 2.519, 2.535, 2.453, 2.54, 2.595, 2.539, 2.507, 2.552, 2.531, 2.48, 2.497, 2.55], "neighbours": {"Si": {"O": {"number": 4.009, "distance_angstrom": 1.628}}, "Sr": {"O": {"number": 6.489, "distance_angstrom": 2.67}}}, "small_cells": {"asked": 6, "relaxed": 6, "with_hse06": 6, "whose_relaxation_ended_early": 0, "with_crystalline_order": 0}, "run_times": ["a learned potential's quench at 7 K/ps in LAMMPS, 4 melts to a run, 4 runs (398 to 400 atoms): 2,591 to 3,903 s each on 4 vCPUs (AMD EPYC, Intel Xeon).", "a learned potential's quench of 6 small cells in LAMMPS (80 atoms): 190 s on 4 vCPUs (AMD EPYC).", "r²SCAN relaxation, 6 runs (80 atoms): 26 to 100 s each on 16 vCPUs (AMD EPYC, Intel Xeon).", "r²SCAN single point, 6 runs (80 atoms): 7 to 19 s each on 16 vCPUs (Intel Xeon).", "HSE06 single point, 6 runs (80 atoms): 23 to 45 s each on 16 vCPUs (Intel Xeon)."]}